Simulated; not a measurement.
{"formula": "Cs2AgVS4", "space_group": "Fddd", "property": "an insulator's gap by self-consistent GW, the same whatever the starting functional", "method": {"name": "QSGW, starting from the crystal as relaxed in r²SCAN+rVV10", "program": "VASP 6.6.1; our DFT code", "as_run": ["QSGW, by VASP on top of our DFT code's G₀W₀, on the structure that r²SCAN+rVV10 relaxed in our DFT code, without spin–orbit coupling or phonons. Starting from HSE06, the levels and orbitals are iterated in both G and the screening."], "by_quantity": ["band gap, least direct gap: QSGW"], "in_general": "Quasiparticle self-consistent GW iterates the levels and orbitals until they reproduce themselves, so it doesn't depend on the starting functional. Its screening lacks the attraction between electrons and holes and is too weak, so its gaps were 0.55 eV wider than measured ones on average over 154 crystals (Großmann and colleagues, 2025). Spin–orbit coupling and phonons, which both narrow gaps, are left out. Our DFT code calculates the first step and VASP the further cycles. Our own scripts extrapolate the first step in plane waves and k-points, add the cycles' change, corrected for their coarse mesh, and interpolate onto denser bands."}, "notes": ["QSGW, by VASP on top of our DFT code's G₀W₀, on the structure that r²SCAN+rVV10 relaxed in our DFT code, without spin–orbit coupling or phonons. Starting from HSE06, the levels and orbitals are iterated in both G and the screening."], "structure": {"origin_choice": 2, "cell": {"a": 5.812, "b": 13.916, "c": 23.981}, "sites": [["Cs", "16g", 0.125, 0.125, 0.4448], ["Ag", "8a", 0.125, 0.125, 0.125], ["V", "8b", 0.125, 0.125, 0.625], ["S", "32h", 0.0799, 0.2823, 0.9283]], "relaxed_in": "r²SCAN+rVV10", "starting_structure": "a measured one from the Crystallography Open Database"}, "values": {"band_gap_by_QSGW_in_eV": 3.04, "least_direct_gap_by_QSGW_in_eV": 3.26}, "notes_on_the_results": {"notes": ["Band gap by QSGW: 3.04 eV, indirect, from a point near k = (0.52, 0, 0.05) to Γ. The least direct gap is 3.26 eV, at a point near k = (0.48, 0.03, 0.02). Here k is in the reciprocal axes of the conventional cell.", "Between the two edge states HSE06 gives a gap of 2.41 eV, one step of GW from it gives 3.00 and QSGW gives 3.04."], "on_the_method": {"caveats": ["The numerical error is about ±0.22 eV, its largest part from the wide broadening with which the cycles were run."], "uncertainty_of_the_calculation": {"band gap": "0.22 eV"}}}, "run_times": {"this_calculation": ["Our DFT code, G₀W₀@HSE06 quasiparticle energies with their ground state (16 atoms, 5 k-points, 1,175 bands, 100 eV screening cutoff): 74 s on 4 vCPUs (AMD EPYC).", "Our DFT code, G₀W₀@HSE06 quasiparticle energies with their ground state (16 atoms, 15 k-points, 1,175 bands, 100 eV screening cutoff): 63 s on 16 vCPUs (AMD EPYC).", "Our DFT code, G₀W₀@r²SCAN quasiparticle energies with their ground state, 2 runs (16 atoms, 3 k-points): 23 s (1,175 bands, 100 eV screening cutoff) and 73 s (1,259 bands, 105 eV screening cutoff) on 4 vCPUs (AMD EPYC).", "Our DFT code, G₀W₀@r²SCAN quasiparticle energies with their ground state (16 atoms, 3 k-points, 2,408 bands, 165 eV screening cutoff): 60 s on 16 vCPUs (AMD EPYC).", "Our DFT code, G₀W₀@r²SCAN quasiparticle energies with their ground state (16 atoms, 3 k-points, 4,690 bands, 260 eV screening cutoff): 94 s on 60 vCPUs (AMD EPYC).", "Our DFT code, r²SCAN+rVV10 single point with band energies (16 atoms, 20 k-points, bands at 4 k-points): 14 s on 4 vCPUs (AMD EPYC)."]}}